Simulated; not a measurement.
{"formula": "Ba2Pt6BSb", "space_group": "R-3m", "property": "electric field gradients and quadrupole couplings", "method": {"name": "r²SCAN", "program": "dft", "known_error": "These runs use's own PAW data, which differ from the ground state's."}, "notes": ["The gradients are for atoms at rest. Vzz is the tensor's principal value of largest size. A coupling is the size of eQVzz/h, for the isotope's tabulated quadrupole moment Q (Stone, IAEA, INDC(NDS)-0833, 2021).", "Spin–orbit coupling is left out, which can move the gradients at and beside Pt and Sb. In our tests it moved some heavy elements' by next to nothing, and Bi's in Bi₂Se₃ by over half.", "We haven't compared a gradient at Pt with measurement, so the known error doesn't cover it."], "caution": "Some of these results are doubtful; see the notes after them.", "structure": {"cell": {"a": 6.172, "c": 18.611}, "sites": [["Ba", "6c", 0, 0, 0.2167], ["Pt", "18h", 0.1525, 0.8475, 0.6137], ["B", "3a", 0, 0, 0], ["Sb", "3b", 0, 0, 0.5]], "relaxed_in": "r²SCAN", "starting_structure": "a calculated one from the Alexandria database"}, "values": {"sites": {"Ba": {"Vzz_1e21_V_per_m2": -2.65, "asymmetry": 0.0, "isotope": "137Ba", "quadrupole_coupling_size_MHz": 15.1, "highest_NQR_line_MHz": 7.57}, "Pt": {"Vzz_1e21_V_per_m2": -14.0, "asymmetry": 0.24, "Vzz_axis": "towards a neighbouring B"}, "B": {"Vzz_1e21_V_per_m2": 0.31, "asymmetry": 0.0, "isotope": "11B", "quadrupole_coupling_size_MHz": 0.303, "highest_NQR_line_MHz": 0.152}, "Sb": {"Vzz_1e21_V_per_m2": -7.09, "asymmetry": 0.0, "isotope": "121Sb", "quadrupole_coupling_size_MHz": 93.1, "highest_NQR_line_MHz": 27.9}}}, "ground_state": {"method": "r²SCAN", "program": "dft", "energy_above_hull_meV_per_atom": 50, "magnetic_order": "none"}, "notes_on_the_results": {"notes": ["By Löwdin's projections in the DFT code, Pt's d orbitals hold 9.03 electrons, and dxy + dx²−y² − (dxz + dyz)/2 − dz² is +0.27, with z along the axis of Vzz. These counts move charge from anions to cations, so they compare only between sites with like neighbours, and to about 0.03 electron. A positive imbalance makes Vzz more positive, but uneven p orbitals, which aren't counted, often outweigh it.", "The gradient at Pt is what is left of large parts that cancel.", "At Ba, B and Sb, a coarser mesh of k-points may change the gradient by up to a quarter, or by 0.04 × 10²¹ V/m² where it is small."]}, "run_times": {"this_property": ["r²SCAN single point with electric field gradients (10 atoms, 13×13×13 k-mesh): 4.6 min on 4 vCPUs (Intel Xeon).", "r²SCAN single point with electric field gradients on a coarser k-mesh as a check (10 atoms, 1,024 k-points): 2.4 min on 4 vCPUs (Intel Xeon).", "r²SCAN single point (10 atoms, 448 k-points): 24 s on 4 vCPUs (AMD EPYC).", "Together these used 30 vCPU-minutes."]}}